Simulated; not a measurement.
{"formula": "Cs2NaTbCl6", "space_group": "Fm-3m", "property": "orbital make-up of the electronic states", "method": {"name": "r²SCAN+rVV10, with Löwdin's projections of the states", "program": "our DFT code", "known_error": "In our tests on 61 crystals, our DFT code and VASP agreed within 0.05 eV on a centre and 1 point on a share nine times in ten, but another choice of orbitals often changes a share by 10 to 60% of itself, and typically moves a centre by 0.1 eV, or by 0.3 for an early metal's d and 0.7 for a metal's p."}, "notes": ["Our DFT code projects the states on free atoms' orbitals, made orthogonal by Löwdin's method, and our own script averages over energy, so counts and shares are approximate.", "A shell's centre is the mean energy of the middle 80% of its filled states, over all its element's atoms, and its marks are the means around their 10% and 90% points. Its count includes its share of the bonds, so a formally empty shell has one too.", "Energies are from the valence-band top, and states are counted down to −17 eV. A shell may have gaps between its marks, so its centre is a mean and needn't be a level. Weight in a distant band can pull a mark far out, and the centre too.", "The shares of the highest filled and the lowest empty state are means over any states that are degenerate with them. Those within 0.3 eV can differ, since a flatter band nearby can outweigh that state.", "The rest of the states lies in shells that aren't named, such as most elements' outer s, or in no orbital, as between the atoms. Most metals' empty p shells aren't projected on, so their neighbours' counts and shares take in part of that weight.", "The empty d shell of Cs isn't projected on, so the other atoms' shares take in part of that weight.", "The d shell of Tb is wide enough to take in part of the neighbours' states, so its weight in the filled states can be too high.", "These states are calculated without spin–orbit coupling, which would split Cs 5p.", "The remaining notes are on the crystal's structure and ground state.", "Tb is calculated as trivalent, with its 4f electrons held in the core, so their moment and levels are left out. Its PAW file is pslibrary's, regenerated with an added f projector that was set by agreement with VASP.", "The gap in r²SCAN+rVV10 is usually too narrow, but the 4f levels that are left out, above all Pr's and Tb's, can really lie inside a wide gap, and make the real one narrower still."], "structure": {"cell": {"a": 10.658}, "sites": [["Cs", "8c", 0.25, 0.25, 0.25], ["Na", "4a", 0, 0, 0], ["Tb", "4b", 0.5, 0.5, 0.5], ["Cl", "24e", 0.2535, 0, 0]], "relaxed_in": "r²SCAN+rVV10", "starting_structure": "a calculated one from the Materials Project"}, "values": {"filled_shells": {"Cs 5p": {"electrons_per_atom": 6.0, "centre_eV": -5.81, "lower_mark_eV": -5.9, "upper_mark_eV": -5.8}, "Tb 5d": {"electrons_per_atom": 1.7, "centre_eV": null, "lower_mark_eV": null, "upper_mark_eV": -1.2}, "Cl 3p": {"electrons_per_atom": 5.6, "centre_eV": -0.97, "lower_mark_eV": -2.0, "upper_mark_eV": -0.2}}, "shares_within_0.3_eV_of_the_valence_band_top_percent": {"Cl 3p": 99, "the rest": 1}, "shares_within_0.3_eV_of_the_conduction_band_bottom_percent": {"Tb 5d": 77, "Cl 3p": 10, "the rest": 13}, "shares_of_the_highest_filled_state_percent": {"Cl 3p": 100}, "shares_of_the_lowest_empty_state_percent": {"Tb 5d": 73, "Cl 3p": 10, "the rest": 17}}, "ground_state": {"method": "r²SCAN+rVV10", "program": "our DFT code", "energy_above_hull_meV_per_atom": 0, "magnetic_order_without_4f_moments": "none"}, "notes_on_the_results": {"notes": ["Part of Tb 5d lies far down, among the s bands, which pull its lower mark down to −13.2 eV, and can pull its centre too, which comes out at −3.25 eV, so neither is given as a value.", "The highest energy at which Cs 5p holds most of the states is −5.75 eV, and the next band begins 2.95 eV above that."]}, "run_times": {"this_property": ["Our DFT code, r²SCAN+rVV10 single point with density of states (10 atoms, 4×4×4 k-mesh, 9×9×9 k-mesh for the density of states): 8 s on 16 vCPUs (AMD EPYC)."]}}